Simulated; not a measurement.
{"formula": "AgSbO3", "space_group": "R-3", "property": "spin–orbit splittings at the band edges", "method": {"name": "r²SCAN with spin–orbit coupling", "program": "dft", "known_error": "In our tests on 11 semiconductors with no atom heavier than tellurium, r²SCAN's split-off energies were typically 5% under the measured ones (in Carrier and Wei, arXiv:cond-mat/0403409), while its gaps are usually too narrow, and its spin splittings have had only one test against measurement (Sakano et al., arXiv:1205.3005)."}, "notes": ["The bands, and so the gap, were made self-consistent with spin–orbit coupling, with no atom moved.", "The crystal has an inversion, which with time reversal keeps every level twofold, so no band's spins are split.", "Coordinates of k are in the reciprocal axes of the conventional cell.", "The remaining notes are on the crystal's structure and ground state.", "A real form can lie above another if it is made at high pressure or temperature. DFT can also misrank two forms, as r²SCAN puts rutile above anatase, and hcp Co above bcc.", "r²SCAN puts Cu's and Ag's filled d levels too high, so such a compound's gap is typically 0.8 to 1.5 eV too narrow, and can close."], "values": {"r²SCAN_gap_without_the_coupling_eV": 0.67, "r²SCAN_gap_with_the_coupling_eV": 0.63, "valence_top_at": "near k = (0.28, −0.08, 0.53)", "conduction_bottom_at": "Γ", "valence_spin_splitting_meV": 0, "valence_spin_splitting_coefficient_α_eV_Å": 0, "conduction_spin_splitting_meV": 0, "conduction_spin_splitting_coefficient_α_eV_Å": 0}, "measured": ["Measured: band gap 2.5 eV (ilmenite, ceramic, 300 K, spectroscopic ellipsometry).", "Measured: optical gap 2.5 eV (at room temperature, by spectroscopic ellipsometry, on a pressed pellet)."], "structure": {"cell": {"a": 5.341, "c": 16.773}, "sites": [["Ag", "6c", 0, 0, 0.1392], ["Sb", "6c", 0, 0, 0.3371], ["O", "18f", 0.0068, 0.3883, 0.9333]], "relaxed_in": "r²SCAN", "starting_structure": "a calculated one from the Materials Project"}, "ground_state": {"method": "r²SCAN", "program": "dft", "energy_above_hull_meV_per_atom": 19, "magnetic_order": "none"}, "notes_on_the_results": {"notes": ["Without the coupling, neither edge is a threefold level that lies clear of the other bands, so no split-off energy is given.", "The remaining notes are on the crystal's structure and ground state.", "The crystal lies 19 meV per atom above another structure of this formula, a measured one (COD 4336321) in space group Fd-3m."]}, "run_times": {"this_property": ["r²SCAN+SOC single point with band energies (10 atoms, 100 k-points, with a search for the band edges over many further k-points): 7 s on 16 vCPUs (AMD EPYC)."]}}